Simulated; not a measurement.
{"material": "Cu₉Al₄ with Ni on 7 of 36 Cu sites and Ga on 8 of 16 Al sites", "family": "alloyed compounds of solder joints and wire bonds", "design": {"compound": "Cu9Al4", "pad_additive": "Ni", "pad_percent": 20, "solder_additive": "Ga", "solder_percent": 50}, "formula": "Cu29Ni7Al8Ga8", "started_from": "a structure of the plain compound from a list of calculated crystals, which a learned potential may have relaxed", "space_group_of_that_start": "P-43m", "method": "r²SCAN, at 0 K, with the cell and atoms relaxed and without spin–orbit coupling", "check_against_measurements": {"summary": "For plain compounds the change of volume passed its check against diffraction, where differences between two missed by 1.6 percentage points (root mean square, 106 crystals), or 2.1 for those of Fe and Co (19). So did an additive's effect on it in alloys without Fe or Co, missing by 0.8 in 10 series. The heat was compared with calorimetry on 52 crystals, and on 11 additions, whose effects it missed by 3.7 kJ for each mole of atoms, against a bar of 2.5, and the energy above rivals is unchecked.", "properties": {"change of volume": {"bar": "missed, with an error in an additive's effect of 1.01 percentage points in alloys with Fe or Co, the only ones that missed, against a bar of 1 and 1.7 for predicting no change", "least_change_taken_as_resolved": "2.2 percentage points"}, "heat of reaction": {"bar": "missed, with an error in a change of 11 kJ for each mole of atoms, against a bar of 8 and 27 for predicting no change", "least_change_taken_as_resolved": "11.1 kJ/mol of atoms"}}}, "warnings": "The compound is in the lowest of the ordered structures that were tried, which isn't always the one that is known, and it may form only when hot or under pressure. Most measured compounds of Cu, Ni, Fe and Co give out more heat than is calculated, so a positive heat needn't mean that one doesn't form. The rivals are the elements and a list of binary compounds, calculated in the same way, with no solid solutions or ternary compounds. Phonons aren't tested.", "volume_change_on_forming_from_the_solid_elements_percent": -7.91, "heat_of_formation_kJ_per_mole_of_atoms": -22.19, "energy_above_its_rivals_kJ_per_mole_of_atoms": 2.56, "rivals_lowest_mixture_by_shares_of_the_atoms": {"Cu": 0.154, "Cu3Al": 0.077, "Cu9Ga4": 0.5, "NiAl": 0.269}, "largest_move_of_an_atom_on_relaxing_angstrom": 0.14, "largest_strain_of_the_cells_shape_percent": 0.3, "passes_the_test_of_stability": true, "test_of_stability": "On relaxing, no atom moves by over 0.6 Å and the cell's shape strains by at most 12%. The crystal also lies at most 5 kJ for each mole of atoms above its rivals, or, if the compound without additives already lies above its own rivals, at most 5 kJ more than that.", "volume_cubic_angstrom_per_atom": 12.152, "density_g_per_cm3": 7.955, "structure_before_relaxing": {"cell_angstrom": [[6.0645, -6.0645, 0.0], [6.0645, 6.0645, 0.0], [0.0, 0.0, 8.5765]], "symbols": ["Al", "Al", "Al", "Ga", "Al", "Al", "Ga", "Ga", "Ga", "Al", "Al", "Ga", "Ga", "Al", "Ga", "Ga", "Cu", "Ni", "Ni", "Ni", "Ni", "Ni", "Cu", "Cu", "Cu", "Cu", "Ni", "Cu", "Cu", "Cu", "Cu", "Cu", "Cu", "Cu", "Cu", "Cu", "Cu", "Cu", "Cu", "Cu", "Cu", "Cu", "Cu", "Ni", "Cu", "Cu", "Cu", "Cu", "Cu", "Cu", "Cu", "Cu"], "fractional_positions": [[0.87496, 0.12504, 0.12504], [0.87496, 0.87496, 0.87496], [0.12504, 0.87496, 0.12504], [0.12504, 0.12504, 0.87496], [0.53214, 0.811, 0.189], [0.189, 0.46786, 0.189], [0.46786, 0.811, 0.811], [0.189, 0.53214, 0.811], [0.189, 0.189, 0.46786], [0.811, 0.811, 0.46786], [0.811, 0.53214, 0.189], [0.811, 0.46786, 0.811], [0.53214, 0.189, 0.811], [0.46786, 0.189, 0.189], [0.189, 0.811, 0.53214], [0.811, 0.189, 0.53214], [0.32449, 0.32449, 0.67551], [0.0, 0.64387, 0.0], [0.0, 0.0, 0.35613], [0.0, 0.0, 0.64387], [0.35613, 0.0, 0.0], [0.64387, 0.0, 0.0], [0.5, 0.85351, 0.5], [0.5, 0.14649, 0.5], [0.5, 0.5, 0.85351], [0.5, 0.5, 0.14649], [0.0, 0.35613, 0.0], [0.14649, 0.5, 0.5], [0.68094, 0.31906, 0.02731], [0.97269, 0.68094, 0.68094], [0.02731, 0.68094, 0.31906], [0.31906, 0.97269, 0.31906], [0.31906, 0.02731, 0.68094], [0.31906, 0.31906, 0.97269], [0.68094, 0.68094, 0.97269], [0.68094, 0.02731, 0.31906], [0.97269, 0.31906, 0.31906], [0.68094, 0.97269, 0.68094], [0.02731, 0.31906, 0.68094], [0.31906, 0.68094, 0.02731], [0.32449, 0.67551, 0.32449], [0.67551, 0.67551, 0.67551], [0.67551, 0.32449, 0.32449], [0.83104, 0.83104, 0.16896], [0.83104, 0.16896, 0.83104], [0.16896, 0.16896, 0.16896], [0.16896, 0.83104, 0.83104], [0.60589, 0.60589, 0.39411], [0.60589, 0.39411, 0.60589], [0.39411, 0.39411, 0.39411], [0.39411, 0.60589, 0.60589], [0.85351, 0.5, 0.5]]}, "structure_after_relaxing": {"cell_angstrom": [[6.084, -6.057, -0.0028], [6.084, 6.057, -0.0028], [-0.0039, 0.0, 8.5738]], "symbols": ["Al", "Al", "Al", "Ga", "Al", "Al", "Ga", "Ga", "Ga", "Al", "Al", "Ga", "Ga", "Al", "Ga", "Ga", "Cu", "Ni", "Ni", "Ni", "Ni", "Ni", "Cu", "Cu", "Cu", "Cu", "Ni", "Cu", "Cu", "Cu", "Cu", "Cu", "Cu", "Cu", "Cu", "Cu", "Cu", "Cu", "Cu", "Cu", "Cu", "Cu", "Cu", "Ni", "Cu", "Cu", "Cu", "Cu", "Cu", "Cu", "Cu", "Cu"], "fractional_positions": [[0.87794, 0.11575, 0.12116], [0.8776, 0.8776, 0.88408], [0.11575, 0.87794, 0.12116], [0.11602, 0.11602, 0.88189], [0.53633, 0.81895, 0.18476], [0.18006, 0.47387, 0.17823], [0.47488, 0.82184, 0.82075], [0.18089, 0.52681, 0.82175], [0.18266, 0.18266, 0.46983], [0.81579, 0.81579, 0.46335], [0.81895, 0.53633, 0.18476], [0.82184, 0.47488, 0.82075], [0.52681, 0.18089, 0.82175], [0.47387, 0.18006, 0.17823], [0.17951, 0.82123, 0.52582], [0.82123, 0.17951, 0.52582], [0.32734, 0.32734, 0.67257], [0.00218, 0.64791, 0.00056], [0.00102, 0.00102, 0.35179], [-0.00419, -0.00419, 0.65075], [0.34829, -0.00299, 0.00314], [0.64791, 0.00218, 0.00056], [0.50168, 0.85429, 0.49851], [0.49861, 0.14569, 0.49744], [0.49907, 0.49907, 0.85519], [0.49813, 0.49813, 0.14635], [-0.00299, 0.34829, 0.00314], [0.14569, 0.49861, 0.49744], [0.68785, 0.31948, 0.02922], [0.97217, 0.68541, 0.68185], [0.02943, 0.68516, 0.31624], [0.31687, 0.97127, 0.31337], [0.31509, 0.02911, 0.68436], [0.31302, 0.31302, 0.97019], [0.68282, 0.68282, 0.97354], [0.68516, 0.02943, 0.31624], [0.97127, 0.31687, 0.31337], [0.68541, 0.97217, 0.68185], [0.02911, 0.31509, 0.68436], [0.31948, 0.68785, 0.02922], [0.3264, 0.67518, 0.3253], [0.67477, 0.67477, 0.67442], [0.67518, 0.3264, 0.3253], [0.83106, 0.83106, 0.1688], [0.82696, 0.17169, 0.82768], [0.17132, 0.17132, 0.17141], [0.17169, 0.82696, 0.82768], [0.60567, 0.60567, 0.39389], [0.61098, 0.38945, 0.6107], [0.39166, 0.39166, 0.39033], [0.38945, 0.61098, 0.6107], [0.85429, 0.50168, 0.49851]]}, "additives_sites": "One ordered arrangement, the lowest that the learned potential PET-MAD found on relaxing candidates. It also gave the starting volume.", "run_times": ["search of arrangements with the learned potential PET-MAD (52 atoms): 471 s on 16 vCPUs (AMD EPYC).", "r²SCAN relaxation of the cell (52 atoms): 6,005 s on 16 vCPUs (Intel Xeon).", "r²SCAN relaxation of the cell (52 atoms): 1,467 s on 60 vCPUs (AMD EPYC).", "r²SCAN bands in the DFT code (52 atoms): 364 s on 60 vCPUs (AMD EPYC)."]}